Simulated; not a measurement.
{"material": "amorphous Si₇₇C₁₆B₇ at 2.183 g/cm³", "family": "covalent amorphous films", "design": {"base": "Si", "second": "B", "second_percent": 7, "third": "C", "third_percent": 16, "fourth": null, "fourth_percent": 0, "packing": 91}, "nominal_atomic_percent": {"B": 7.0, "C": 16.0, "Si": 77.0}, "method": "One cell of this glass, which learned potentials quenched from the melt and DFT then relaxed. One cell's values scatter about the glass's. Springs hindered gas molecules from forming while it was hot, and where there is Si they also hinder any O from bonding to C or H. The density is an input. So fast a quench leaves far more dangling bonds than a real film has, and the composition may really crystallise or unmix. VASP then calculated the cells in r²SCAN+rVV10 at one k-point, without spin. A cell counts as relaxed if no force is over 0.15 eV/Å. A learned potential proposes how the ions follow a strain or a field, and directions in which it slides are pinned. That can leave one cell's modulus a fifth too high. The moduli are Voigt's averages, an upper bound. Neighbours are counted within 0.4 Å of the sum of their covalent radii but not across four-membered rings, and their means are over the atoms other than hydrogen. The mean bond length averages each kind of bond's median, and leaves out bonds to hydrogen. The formation energy is from the elements' crystals and molecules, whose runs had their own cutoff and k-meshes, with no correction. The electrons' responses are plain r²SCAN's. The spectrum is of independent electrons on a finer mesh, with the empty bands raised by HSE06's shift. The index is at 633 nm, from ε∞ in a finite field, with that spectrum's dispersion. A defect's absorption can pull a cell's index below √ε∞.", "check_against_measurements": {"summary": "Against measurements on deposited films, at their measured densities, this method's mean error, and its root-mean-square error in a change, were: Young's modulus 15% high and 31% (9 cases, and 4 with no value); index 31% high and 76% (10 cases, and 7 with no value); dielectric constant κ 4% low and 23% (13 cases, and 1 with no value). Over amorphous materials of all sorts, they were 1% high and 2% for 50 bond lengths, and 1% high and 13% for 53 coordination numbers. The index did no better than predicting no change. No formation energy or thermal conductivity was compared.", "properties": {"Young's modulus": {"bar": "missed, with an error in a change of 31%, against a bar of 22% and 143% for predicting no change", "least_change_taken_as_resolved": "37%"}, "dielectric constant κ": {"bar": "missed, with an error in a change of 23%, against a bar of 15% and 40% for predicting no change", "least_change_taken_as_resolved": "27%"}, "mean bond length": {"bar": "missed, with an error in a change of 2.7% among films, against a bar of 2% and 22% for predicting no change", "least_change_taken_as_resolved": "4%"}, "mean coordination number": {"bar": "missed, with an error in a change of 13% (15% among films), against a bar of 10% and 69% for predicting no change", "least_change_taken_as_resolved": "17%"}}, "failed": {"refractive index": "an error in a change of 76%, against a bar of 3.5% and 18% for predicting no change"}}, "atoms_in_the_cell": {"B": 8, "C": 16, "Si": 78}, "density_g_per_cm3": 2.183, "youngs_modulus_gpa": 108.115, "mean_coordination": 3.902, "mean_bond_length_angstrom": 2.192, "formation_energy_ev_per_atom": 0.344, "pressure_gpa": -3.475, "bulk_modulus_gpa": 64.055, "shear_modulus_gpa": 44.357, "hse06_gap_between_levels_at_gamma_ev": 0.368, "failures": ["It gave no response to a field. Its ε∞ was very uneven or far too large, as a level in the gap can make it, and is left out."], "structure_from_the_learned_potential": {"cubic_cell_side_angstrom": 12.338, "positions_angstrom": {"B": [[2.909, 8.688, 7.103], [8.325, 8.176, 6.1], [5.382, 7.358, 0.575], [8.796, 7.121, 11.653], [9.609, 7.013, 3.796], [3.988, 9.972, 7.235], [9.757, 7.764, 5.306], [11.2, 2.074, 0.138]], "C": [[1.948, 1.014, 2.888], [1.986, 1.079, 12.115], [0.875, 3.485, 10.766], [8.066, 3.848, 11.576], [0.286, 6.066, 9.416], [10.942, 3.655, 0.198], [12.043, 8.774, 11.19], [11.223, 1.218, 11.147], [11.776, 1.332, 1.428], [10.442, 3.612, 9.566], [0.437, 6.183, 0.051], [1.56, 3.658, 1.363], [8.687, 8.606, 11.483], [1.29, 0.797, 9.19], [9.883, 6.233, 10.899], [0.364, 3.33, 7.749]], "Si": [[9.664, 4.365, 8.058], [9.144, 9.353, 0.769], [12.203, 5.381, 4.933], [5.06, 9.959, 8.902], [2.854, 4.497, 2.315], [12.075, 11.63, 1.223], [3.656, 1.151, 3.547], [11.514, 9.158, 0.692], [8.386, 7.993, 2.586], [9.823, 4.326, 11.163], [5.048, 3.46, 5.579], [9.525, 6.551, 8.995], [2.652, 3.827, 10.336], [10.094, 4.061, 1.829], [2.224, 3.503, 7.818], [8.579, 0.767, 2.309], [7.231, 4.341, 5.827], [3.641, 6.608, 1.421], [2.226, 6.101, 9.615], [1.638, 8.903, 11.181], [8.206, 2.116, 5.572], [7.945, 8.017, 8.089], [10.62, 1.899, 5.132], [5.136, 11.767, 4.148], [8.079, 0.86, 9.447], [3.062, 1.51, 8.922], [6.533, 2.451, 1.979], [1.561, 8.736, 5.512], [2.787, 10.049, 1.325], [8.033, 6.431, 4.939], [7.348, 4.033, 8.141], [11.196, 10.138, 10.142], [10.568, 1.962, 2.762], [12.222, 4.171, 9.366], [1.556, 11.08, 5.189], [11.624, 6.951, 8.129], [8.729, 9.475, 9.855], [3.404, 4.915, 6.418], [1.06, 11.313, 9.656], [0.735, 1.613, 10.817], [2.159, 8.092, 2.696], [6.964, 11.106, 9.965], [4.665, 3.182, 3.239], [5.161, 9.417, 1.022], [1.698, 1.971, 4.588], [7.007, 1.748, 7.603], [11.797, 7.523, 5.887], [11.732, 6.868, 10.986], [5.23, 9.557, 3.4], [10.623, 11.855, 11.662], [7.827, 4.296, 1.073], [1.623, 11.546, 12.05], [3.836, 11.639, 6.116], [7.04, 0.875, 3.956], [1.539, 11.535, 2.866], [10.991, 5.873, 3.01], [0.168, 0.597, 5.819], [6.682, 4.537, 10.402], [0.41, 4.307, 0.118], [0.102, 7.164, 1.668], [5.619, 1.27, 0.094], [3.632, 6.934, 7.834], [0.021, 1.461, 7.994], [7.347, 6.626, 0.902], [10.423, 1.715, 9.506], [5.896, 6.675, 11.088], [2.575, 9.641, 9.01], [8.575, 11.616, 0.55], [11.371, 3.792, 6.425], [5.709, 7.697, 8.955], [1.971, 4.441, 4.548], [2.178, 6.748, 11.933], [1.306, 1.868, 1.412], [4.679, 1.388, 7.06], [7.144, 2.308, 11.024], [7.155, 8.69, 4.473], [6.32, 11.308, 12.221], [3.553, 1.826, 11.35]]}}, "structure_relaxed_by_dft": {"cubic_cell_side_angstrom": 12.338, "positions_angstrom": {"B": [[2.955, 8.682, 7.029], [8.334, 8.15, 6.096], [5.342, 7.352, 0.575], [8.805, 7.086, 11.656], [9.62, 6.982, 3.732], [4.065, 9.958, 7.163], [9.757, 7.765, 5.247], [11.186, 2.072, 0.142]], "C": [[1.91, 1.05, 2.929], [1.997, 1.093, 12.147], [0.884, 3.486, 10.778], [8.058, 3.834, 11.565], [0.276, 6.059, 9.395], [10.926, 3.636, 0.199], [12.04, 8.742, 11.149], [11.25, 1.213, 11.15], [11.776, 1.336, 1.427], [10.441, 3.596, 9.567], [0.416, 6.155, 0.032], [1.53, 3.679, 1.39], [8.692, 8.577, 11.503], [1.322, 0.777, 9.212], [9.883, 6.213, 10.884], [0.383, 3.311, 7.774]], "Si": [[9.663, 4.339, 8.051], [9.097, 9.364, 0.778], [12.189, 5.4, 4.975], [5.086, 9.933, 8.88], [2.798, 4.534, 2.361], [12.07, 11.682, 1.259], [3.636, 1.215, 3.546], [11.464, 9.059, 0.654], [8.355, 7.913, 2.561], [9.82, 4.307, 11.159], [5.008, 3.454, 5.577], [9.539, 6.538, 8.981], [2.656, 3.919, 10.363], [10.085, 4.038, 1.836], [2.262, 3.503, 7.903], [8.646, 0.66, 2.39], [7.181, 4.379, 5.795], [3.606, 6.623, 1.469], [2.2, 6.212, 9.627], [1.673, 8.835, 11.074], [8.196, 2.173, 5.556], [7.955, 8.002, 8.098], [10.614, 1.913, 5.149], [5.103, 11.83, 4.104], [8.116, 0.828, 9.446], [3.103, 1.511, 8.944], [6.491, 2.467, 1.988], [1.57, 8.751, 5.435], [2.805, 10.108, 1.39], [8.05, 6.456, 4.906], [7.357, 4.044, 8.116], [11.224, 10.157, 10.13], [10.582, 1.943, 2.778], [12.221, 4.143, 9.383], [1.533, 11.104, 5.216], [11.619, 6.912, 8.08], [8.719, 9.461, 9.871], [3.374, 4.91, 6.442], [1.127, 11.286, 9.674], [0.754, 1.613, 10.837], [2.078, 8.122, 2.672], [6.961, 11.086, 9.968], [4.634, 3.243, 3.235], [5.159, 9.435, 1.008], [1.709, 1.994, 4.643], [7.039, 1.738, 7.606], [11.797, 7.569, 5.852], [11.723, 6.842, 10.966], [5.392, 9.659, 3.35], [10.669, 11.853, 11.681], [7.815, 4.257, 1.073], [1.647, 11.541, 12.133], [3.837, 11.635, 6.083], [7.011, 0.94, 3.927], [1.551, 11.562, 2.918], [11.003, 5.819, 3.022], [0.156, 0.611, 5.845], [6.663, 4.521, 10.386], [0.398, 4.288, 0.117], [0.063, 7.116, 1.656], [5.615, 1.289, 0.088], [3.628, 6.929, 7.825], [0.035, 1.44, 8.016], [7.321, 6.567, 0.877], [10.445, 1.702, 9.517], [5.757, 6.633, 11.08], [2.624, 9.626, 8.947], [8.591, 11.652, 0.532], [11.387, 3.796, 6.454], [5.739, 7.677, 8.952], [1.939, 4.464, 4.599], [2.163, 6.724, 11.963], [1.298, 1.89, 1.43], [4.712, 1.366, 7.053], [7.137, 2.294, 10.993], [7.19, 8.755, 4.482], [6.318, 11.336, 12.231], [3.55, 1.874, 11.363]]}}, "run_times": ["melt and quenches on learned NEPs in LAMMPS, and an anneal on PET-MAD-S 1.6, 6 runs (97 to 102 atoms): 4,618 to 7,047 s each on 4 vCPUs (AMD EPYC).", "r²SCAN+rVV10 relaxation in VASP, 5 runs (97 to 102 atoms): 716 to 1,200 s each on 16 vCPUs (AMD EPYC, Intel Xeon).", "r²SCAN response to a field in VASP, 3 runs (97 to 102 atoms): 2,168 to 9,194 s each on 16 vCPUs (AMD EPYC).", "r²SCAN+rVV10 force constants in VASP, 3 runs (97 to 102 atoms): 467 to 1,114 s each on 16 vCPUs (AMD EPYC, Intel Xeon).", "r²SCAN+rVV10 elastic constants in VASP, 5 runs (97 to 102 atoms): 624 to 2,049 s each on 16 vCPUs (AMD EPYC, Intel Xeon).", "HSE06 levels in VASP, 4 runs (97 to 102 atoms): 78 to 130 s each on 16 vCPUs (AMD EPYC, Intel Xeon).", "r²SCAN optical spectrum in VASP, 4 runs (97 to 102 atoms): 360 to 696 s each on 16 vCPUs (AMD EPYC, Intel Xeon).", "r²SCAN response to a field in VASP, with no result: 104 s on 16 vCPUs (AMD EPYC)."]}